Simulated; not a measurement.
{"material": "amorphous SiO₂/largely crystalline HfO₂ with an oxide layer of 50% Ce and 50% Po", "family": "dipole layers between amorphous silica and largely crystalline hafnia", "design": {"dopant": "Ce", "codopant": "Po", "share": 50}, "added_cations_1e14_per_cm2": {"Ce": 3.63, "Po": 3.63}, "method": "Learned potentials made this structure. NEP89 quenched the two films, and PET-MAD relaxed them, and then, with every mass set to 25 u, melted the middle of the stack at 5000 K, held it at 3200 K for 4.5 ps, cooled it to 1400 K in 9 ps and then to 100 K, and relaxed it. r²SCAN at 500 eV (PAW, Γ point, dipole correction) then relaxed it for up to 12 steps, towards 0.12 eV/Å. Atoms tagged 0 stayed where the potentials put them, and those tagged 2 moved as one body. The undoped stacks' and crystalline oxides' values were calculated beforehand in the DFT code, with the same PAW files. A threshold shift is the vacuum step of a blank, which is the same stack with a layer of HfO₂, less this stack's.", "check_against_measurements": "This method missed its check: for six elements, differences between mean shifts were 0.32 V off, where 0.25 was allowed and predicting no change gives 0.44. That supports a large change's direction, and not its size. The other quantities are unchecked. No measured shift was compared for Ce. No measured shift was compared for Po.", "limits": "There is no silicon channel, gate metal or fixed charge, and the layer was put at the interface by hand. The potentials have no explicit long-range electrostatics. PET-MAD's energies favour large dipoles more than r²SCAN's do, so it probably exaggerates differences between layers. The slab's free faces can set its gap. The melt's height is fixed by an assumed volume for each oxide, which the added thickness mostly repeats.", "note": "This is one small glass. Its step scatters from glass to glass by 0.6 to 1.2 V, depending on the layer, so only the mean of many is a prediction. A state's shares are as the DFT code divides it among the atoms, and another division would give other shares.", "zero_of_the_shifts": "The blank only adds HfO₂ to HfO₂, which should shift nothing, yet its vacuum step lies 0.26 ± 0.05 V from that of the stack with no layer, for an unknown cause. So the zero of these shifts is unsure by about that much, and those from the blank were mostly more negative than the measured ones.", "threshold_shift_of_all_cells_V": {"mean": -0.741, "standard_error": 0.06, "cells": 122, "mean_from_the_stack_with_no_layer": -0.474}, "r2SCAN": {"vacuum_step_hafnia_less_silica_eV": -0.034, "slab_gap_eV": 0.473, "highest_filled_state_shares": {"Si": 0.0, "O": 0.95, "Hf": 0.05, "Po": 0.0, "Ce": 0.0}, "lowest_empty_state_shares": {"Si": 0.0, "O": 0.04, "Hf": 0.0, "Po": 0.0, "Ce": 0.96}, "threshold_shift_V": -1.745, "largest_force_left_eV_per_angstrom": 0.142, "dopants": {"Ce": {"effective_coordination_number": 5.05, "oxygen_bond_angstrom": 2.239, "share_of_its_oxygens_on_Si": 0.65, "share_of_its_oxygens_on_Hf": 0.4}, "Po": {"effective_coordination_number": 3.77, "oxygen_bond_angstrom": 2.094, "share_of_its_oxygens_on_Si": 0.23, "share_of_its_oxygens_on_Hf": 0.62}}, "Si_O_Si_bridges": 39, "oxygens_on_one_Si": 18, "O_O_bonds": 0}, "structure_from_the_learned_potentials": {"cell_angstrom": [10.5, 10.5, 29.0], "elements": "Si O O Si O O O O O O O O O O Si O O O O Si O Si O Si O O O Si O O Si O Si Si O O O O O Si O O Si Si Si Si Si O O O O O O Si Si O O O Si Si Si Si O O O O O O Si Si O O O O O Hf O O Hf Hf O O O Hf Hf O Hf O Hf O O Hf O O O O O O O O O O Hf Hf O Hf O Hf Hf Hf O O Hf O O O O O O O O Hf O O O O O O Hf O O Hf O Hf Hf O Hf O Hf Hf Hf O O O Po O Po Po Po Ce O Ce Ce O O O O Ce O O O O O O O O O O", "tags": "011000001100101101111111010100100110011011101011111001101100001100000110122221121212221222111222221221211121111121112211121121211222111122212122111111111111111111111111", "positions_angstrom": [[5.218, 5.362, 7.859], [10.184, 6.845, 12.755], [9.515, 6.068, 10.233], [4.324, 3.213, 5.97], [1.137, 1.319, 5.786], [6.629, 0.207, 5.989], [0.399, 10.289, 7.94], [4.559, 6.758, 7.3], [0.747, 4.412, 9.352], [9.88, 4.182, 12.163], [2.836, 3.386, 5.329], [2.194, 7.564, 6.516], [1.088, 8.492, 9.743], [7.838, 1.337, 8.106], [1.827, 3.212, 9.258], [8.64, 3.758, 9.548], [4.456, 1.588, 6.099], [9.084, 9.29, 9.677], [5.321, 2.083, 18.61], [4.946, 7.728, 16.18], [5.346, 5.164, 9.446], [2.681, 8.769, 10.011], [2.857, 10.288, 10.649], [3.495, 10.285, 14.948], [0.028, 6.51, 5.368], [7.669, 9.299, 12.036], [10.154, 7.907, 7.521], [9.428, 5.732, 11.856], [5.563, 3.87, 5.094], [4.366, 4.037, 7.393], [2.188, 1.092, 11.394], [4.326, 9.26, 6.148], [7.028, 4.199, 5.796], [9.708, 4.887, 9.06], [7.825, 5.626, 12.315], [3.38, 8.829, 8.512], [7.637, 2.713, 6.004], [3.375, 7.76, 11.077], [1.874, 10.399, 15.076], [1.472, 2.885, 6.065], [3.695, 9.647, 13.453], [6.835, 0.18, 10.159], [7.178, 4.984, 13.734], [0.607, 7.782, 6.198], [0.287, 7.552, 14.124], [0.201, 0.11, 6.319], [8.297, 10.163, 10.804], [4.141, 1.261, 15.063], [1.144, 0.668, 12.554], [2.307, 3.836, 15.729], [5.569, 5.144, 13.701], [1.792, 2.91, 7.656], [9.182, 0.542, 6.008], [4.915, 3.676, 10.022], [6.384, 1.052, 8.878], [9.522, 5.233, 7.417], [5.758, 2.483, 9.256], [3.313, 3.601, 9.813], [10.381, 8.952, 8.754], [7.81, 1.194, 6.504], [5.103, 0.162, 6.541], [3.623, 8.076, 7.087], [1.43, 1.966, 10.234], [5.996, 1.03, 12.868], [5.194, 0.178, 8.148], [0.514, 9.245, 5.484], [6.644, 5.122, 7.091], [0.252, 3.848, 5.592], [9.777, 5.136, 5.83], [0.659, 0.103, 14.002], [5.573, 3.557, 11.484], [8.309, 4.967, 5.108], [0.378, 7.12, 19.896], [5.468, 8.468, 22.081], [5.47, 5.749, 21.896], [1.972, 7.004, 23.478], [1.971, 5.75, 21.896], [5.55, 4.561, 18.252], [8.993, 5.734, 19.715], [5.466, 1.748, 23.47], [7.278, 9.782, 20.206], [3.716, 0.455, 23.835], [3.721, 10.132, 20.205], [7.217, 9.586, 22.367], [0.219, 4.341, 22.384], [1.966, 3.223, 22.088], [3.577, 8.798, 18.553], [7.215, 2.895, 23.904], [8.965, 1.748, 23.472], [8.968, 3.226, 22.091], [9.634, 3.477, 15.725], [0.299, 8.527, 18.533], [7.675, 10.419, 15.259], [7.217, 8.15, 23.9], [1.962, 0.5, 21.883], [8.972, 5.754, 21.903], [8.965, 0.501, 21.884], [1.97, 8.47, 22.08], [0.2, 4.625, 20.243], [0.216, 2.895, 23.906], [5.466, 0.497, 21.882], [3.538, 7.241, 19.853], [3.718, 4.338, 22.377], [1.788, 0.886, 19.8], [0.109, 1.844, 19.82], [5.17, 5.916, 19.705], [3.72, 8.152, 23.899], [1.86, 5.678, 19.639], [7.165, 3.196, 18.49], [8.36, 1.805, 15.88], [4.074, 6.575, 15.484], [9.144, 9.697, 18.205], [5.469, 7.002, 23.479], [5.439, 9.778, 18.336], [8.553, 4.635, 18.035], [2.691, 2.355, 18.8], [7.215, 0.454, 23.839], [3.722, 5.707, 23.851], [2.033, 7.632, 17.599], [7.325, 4.498, 20.252], [9.009, 1.022, 11.273], [3.719, 9.586, 22.363], [7.347, 1.806, 20.016], [0.448, 5.425, 14.935], [7.219, 5.707, 23.857], [3.05, 5.133, 17.928], [8.969, 8.473, 22.089], [9.093, 7.125, 18.035], [9.043, 0.694, 19.678], [5.469, 3.222, 22.085], [0.226, 5.708, 23.86], [1.965, 1.748, 23.471], [7.912, 5.655, 14.986], [5.666, 0.578, 19.839], [2.069, 5.986, 16.27], [3.0, 4.769, 13.108], [0.22, 9.588, 22.365], [0.214, 0.453, 23.84], [8.971, 7.005, 23.485], [9.404, 5.584, 16.422], [7.218, 4.34, 22.382], [3.368, 1.91, 12.147], [3.716, 2.896, 23.9], [0.223, 8.151, 23.899], [0.743, 3.455, 14.413], [6.829, 2.867, 16.396], [3.948, 3.267, 17.494], [7.784, 8.641, 14.328], [5.316, 9.783, 12.128], [3.753, 6.547, 13.095], [1.876, 7.336, 14.39], [4.775, 2.801, 13.487], [7.286, 8.477, 18.276], [3.656, 4.666, 20.335], [8.613, 1.703, 17.822], [0.603, 5.506, 17.576], [5.0, 7.362, 17.786], [8.067, 2.941, 11.442], [5.825, 8.3, 13.533], [7.033, 6.957, 19.7], [6.561, 7.967, 15.986], [4.076, 9.168, 16.082], [7.402, 3.341, 13.574], [10.164, 1.221, 14.635], [10.464, 9.157, 13.726], [0.203, 9.787, 20.232], [1.877, 9.982, 18.343], [9.874, 7.503, 15.503]]}, "structure_after_r2SCAN": {"cell_angstrom": [10.5, 10.5, 29.0], "elements": "Si O O Si O O O O O O O O O O Si O O O O Si O Si O Si O O O Si O O Si O Si Si O O O O O Si O O Si Si Si Si Si O O O O O O Si Si O O O Si Si Si Si O O O O O O Si Si O O O O O Hf O O Hf Hf O O O Hf Hf O Hf O Hf O O Hf O O O O O O O O O O Hf Hf O Hf O Hf Hf Hf O O Hf O O O O O O O O Hf O O O O O O Hf O O Hf O Hf Hf O Hf O Hf Hf Hf O O O Po O Po Po Po Ce O Ce Ce O O O O Ce O O O O O O O O O O", "tags": "011000001100101101111111010100100110011011101011111001101100001100000110122221121212221222111222221221211121111121112211121121211222111122212122111111111111111111111111", "positions_angstrom": [[5.218, 5.362, 7.859], [9.88, 6.993, 12.525], [9.407, 6.11, 10.071], [4.324, 3.213, 5.97], [1.137, 1.319, 5.786], [6.629, 0.207, 5.989], [0.399, 10.289, 7.94], [4.559, 6.758, 7.3], [0.779, 4.517, 9.322], [9.789, 4.286, 12.04], [2.836, 3.386, 5.329], [2.194, 7.564, 6.516], [1.055, 8.446, 9.741], [7.838, 1.337, 8.106], [1.83, 3.291, 9.23], [8.699, 3.711, 9.48], [4.456, 1.588, 6.099], [9.052, 9.311, 9.625], [4.999, 2.205, 18.203], [4.701, 7.77, 15.914], [5.356, 5.176, 9.447], [2.629, 8.806, 9.958], [2.735, 10.334, 10.53], [3.21, 10.344, 14.767], [0.028, 6.51, 5.368], [7.593, 9.271, 11.926], [10.154, 7.907, 7.521], [9.247, 5.791, 11.674], [5.563, 3.87, 5.094], [4.366, 4.037, 7.393], [2.163, 1.161, 11.302], [4.326, 9.26, 6.148], [7.028, 4.199, 5.796], [9.717, 4.889, 9.009], [7.637, 5.59, 12.024], [3.38, 8.829, 8.512], [7.637, 2.713, 6.004], [3.377, 7.845, 11.009], [1.594, 10.438, 14.909], [1.472, 2.885, 6.065], [3.485, 9.77, 13.265], [6.83, 0.325, 10.182], [7.051, 5.013, 13.486], [0.607, 7.782, 6.198], [0.111, 7.675, 13.838], [0.201, 0.11, 6.319], [8.266, 10.161, 10.772], [3.836, 1.32, 14.953], [1.087, 0.837, 12.448], [2.044, 3.974, 15.418], [5.444, 5.09, 13.511], [1.792, 2.91, 7.656], [9.182, 0.542, 6.008], [4.915, 3.673, 9.986], [6.371, 1.09, 8.845], [9.522, 5.233, 7.417], [5.72, 2.523, 9.126], [3.313, 3.665, 9.786], [10.381, 8.952, 8.754], [7.81, 1.194, 6.504], [5.103, 0.162, 6.541], [3.623, 8.076, 7.087], [1.392, 2.06, 10.183], [5.926, 1.003, 12.913], [5.194, 0.178, 8.148], [0.514, 9.245, 5.484], [6.644, 5.122, 7.091], [0.252, 3.848, 5.592], [9.777, 5.136, 5.83], [0.434, 0.203, 13.791], [5.615, 3.462, 11.409], [8.309, 4.967, 5.108], [0.057, 7.258, 19.478], [5.124, 8.601, 21.665], [5.125, 5.882, 21.481], [1.627, 7.137, 23.062], [1.626, 5.883, 21.481], [5.258, 4.686, 17.822], [8.651, 5.846, 19.338], [5.122, 1.881, 23.054], [6.949, 9.921, 19.794], [3.372, 0.588, 23.419], [3.378, 10.284, 19.792], [6.873, 9.719, 21.951], [-0.126, 4.474, 21.968], [1.621, 3.356, 21.672], [3.25, 8.92, 18.205], [6.87, 3.029, 23.488], [8.621, 1.881, 23.057], [8.624, 3.36, 21.676], [9.386, 3.583, 15.418], [-0.027, 8.666, 18.122], [7.506, 10.432, 14.974], [6.873, 8.283, 23.485], [1.617, 0.633, 21.468], [8.628, 5.888, 21.487], [8.62, 0.634, 21.468], [1.626, 8.603, 21.664], [-0.143, 4.757, 19.837], [-0.129, 3.028, 23.49], [5.122, 0.63, 21.467], [3.193, 7.37, 19.495], [3.374, 4.471, 21.961], [1.441, 1.013, 19.397], [-0.236, 1.974, 19.342], [4.83, 6.025, 19.292], [3.375, 8.285, 23.483], [1.529, 5.807, 19.265], [6.818, 3.32, 18.114], [8.042, 1.912, 15.456], [3.863, 6.612, 15.191], [8.824, 9.825, 17.79], [5.124, 7.135, 23.064], [5.109, 9.89, 17.954], [8.242, 4.722, 17.642], [2.364, 2.479, 18.416], [6.87, 0.587, 23.424], [3.377, 5.84, 23.436], [1.727, 7.749, 17.21], [6.985, 4.597, 19.827], [9.019, 0.992, 11.266], [3.375, 9.72, 21.947], [7.014, 1.939, 19.62], [0.197, 5.541, 14.589], [6.875, 5.84, 23.441], [2.802, 5.306, 17.571], [8.625, 8.606, 21.673], [8.775, 7.216, 17.649], [8.709, 0.827, 19.271], [5.124, 3.356, 21.669], [-0.118, 5.841, 23.444], [1.62, 1.881, 23.055], [7.74, 5.856, 14.642], [5.329, 0.708, 19.438], [1.814, 6.122, 15.947], [2.888, 4.736, 12.823], [-0.124, 9.722, 21.949], [-0.131, 0.587, 23.424], [8.627, 7.138, 23.069], [9.169, 5.696, 16.134], [6.873, 4.474, 21.966], [3.438, 1.86, 11.991], [3.372, 3.029, 23.485], [-0.121, 8.284, 23.483], [0.49, 3.575, 14.137], [6.385, 2.9, 15.826], [3.619, 3.398, 17.147], [7.601, 8.655, 14.092], [5.106, 9.896, 12.03], [3.634, 6.505, 12.867], [1.701, 7.405, 14.012], [4.746, 2.793, 13.506], [6.97, 8.598, 17.947], [3.34, 4.763, 19.912], [8.208, 1.834, 17.39], [0.35, 5.593, 17.239], [4.711, 7.441, 17.507], [8.033, 2.885, 11.324], [5.625, 8.314, 13.249], [6.718, 7.06, 19.342], [6.291, 8.027, 15.696], [3.787, 9.181, 15.819], [7.413, 3.383, 13.42], [9.897, 1.307, 14.343], [10.293, 9.265, 13.397], [-0.136, 9.927, 19.811], [1.554, 10.099, 17.939], [9.748, 7.666, 15.245]]}, "run_times": ["melt and quench of 2 cells with the learned potential PET-MAD, 64 runs (168 atoms): 2,161 to 6,933 s each on 4 vCPUs (AMD EPYC, Intel Xeon).", "r²SCAN relaxation, 127 runs (168 atoms): 713 to 6,654 s each on 16 vCPUs (AMD EPYC, Intel Xeon).", "HSE06 single point, 4 runs (168 atoms): 959 to 1,657 s each on 16 vCPUs (AMD EPYC, Intel Xeon).", "r²SCAN relaxation, with no result as it passed its time limit: 21,604 s on 16 vCPUs (Intel Xeon)."]}